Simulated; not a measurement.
{"formula": "Pa6UN12", "space_group": "R-3", "property": "relaxed structure and formation energy", "method": {"name": "r²SCAN", "program": "dft", "known_error": "On compounds of Pa to Cm in our tests, with or without rVV10, it missed over 50 measured formation enthalpies by 0.07 to 0.08 eV per atom and 147 volumes by 2.2% on average. Its competing phases and elements may have used any of our builds. Put on one zero, their energies agreed within 0.13 meV per atom in nine of ten, but about one magnetic run in fifty ended in another state."}, "notes": ["A learned potential took the relaxation's first steps, and DFT finished it. No distortion of lower symmetry was looked for, except any that an order of spins or orbitals brings, so the crystal may be unstable against one.", "The values with spin–orbit coupling rest on a further run, with no atom moved. All the others leave it out. With Pa to Cm we haven't tested the coupling's effect on the formation energy against measurement, and it can differ much between functionals and between programs.", "The hull is built from a list of measured and predicted phases of these elements, in the same method. Most of those were relaxed by a learned potential and then loosely by DFT, which in a few left the potential's cell as it was.", "In our tests the cohesive energies of Th to Cm missed by up to 1 eV per atom.", "A label such as N1 counts that element's sites, in the structure's order.", "The formation energy is relative to tetragonal Pa, α-U and N₂ molecules.", "Our list of phases has no other structure of this formula, so none was compared.", "Few compounds of Pa have been made, so a missing competing phase is likelier than usual.", "In our tests against measurement, r²SCAN bound U₂N₃ too strongly, by 0.12 to 0.15 eV per atom, though it had UN's formation energy right.", "Protactinium and uranium have no stable isotopes, so this crystal is radioactive.", "The gap in r²SCAN is typically 20 to 30% too narrow, by our tests.", "With spin–orbit coupling a gap in r²SCAN is usually too narrow, so it needn't be nearer the real one than the gap without."], "structure": {"cell": {"a": 10.073, "c": 9.422}, "sites": [["Pa", "18f", 0.0473, 0.2557, 0.6554], ["U", "3a", 0, 0, 0], ["N", "18f", 0.033, 0.2248, 0.4002], ["N", "18f", 0.0396, 0.2087, 0.8952]], "relaxed_in": "r²SCAN", "before_relaxation": {"source": "a calculated one from the Alexandria database", "space_group": "R-3", "cell": {"a": 10.098, "c": 9.438}, "sites": [["Pa", "18f", 0.0473, 0.2556, 0.6554], ["U", "3a", 0, 0, 0], ["N", "18f", 0.0336, 0.2253, 0.4008], ["N", "18f", 0.0402, 0.2094, 0.8958]]}}, "values": {"formation_energy_eV_per_atom": -1.954, "energy_above_hull_meV_per_atom": 0, "cohesive_energy_eV_per_atom": 7.28, "band_gap_eV": 1.75, "gap_is_direct": true, "least_direct_gap_eV": 1.75, "density_g_per_cm3": 10.78, "volume_Å3_per_atom": 14.53, "magnetic_order": "none", "formation_energy_with_spin_orbit_eV_per_atom": -1.991, "band_gap_with_spin_orbit_eV": 1.57, "least_direct_gap_with_spin_orbit_eV": 1.57, "dimensions_of_bonding": 3, "is_polar": false, "nearest_neighbours_Å": {"U–N": 2.17, "Pa–N": 2.24}, "neighbours": {"Pa": "7 N at 2.24 to 2.54 Å, 7 Pa at 3.67 to 3.77 Å and 1 U at 3.68 Å", "U": "6 N at 2.17 Å and 6 Pa at 3.68 Å [UN₆ octahedron, angles 79 to 101°]", "N1": "4 Pa at 2.24 to 2.42 Å", "N2": "1 U at 2.17 Å and 3 Pa (1 at 2.30, 1 at 2.33 and 1 at 2.54 Å)"}, "lowest_mixture_of_other_formulas": [{"formula": "Pa7N12", "space_group": "R-3", "share_of_atoms": 0.824, "formation_energy_eV_per_atom": -1.9, "structure_is_by_analogy": true}, {"formula": "U4N7", "space_group": "I4cm", "share_of_atoms": 0.145, "formation_energy_eV_per_atom": -1.659, "structure_is_from": "the Materials Project"}, {"formula": "Pa16N25", "space_group": "R3", "share_of_atoms": 0.032, "formation_energy_eV_per_atom": -1.964, "structure_is_by_analogy": true}], "energy_above_that_mixture_meV_per_atom": -87}, "notes_on_the_results": {"notes": ["Through its 7 N, Pa shares edges with 8 Pa and 1 U, and corners with 2 Pa and 1 U. Through its 6 N, U shares edges with 6 Pa, and corners with 6 Pa.", "The relaxed crystal is itself among the listed phases, one from Alexandria.", "No moments survive from a start with parallel spins.", "The band gap is direct, at the zone-boundary point k = (0, 1, 0.5). The valence bands are as high at a point near k = (0, 0.75, 0.36), to within 0.01 eV. Here k is in the reciprocal axes of the conventional cell."]}, "run_times": {"relaxation_and_ground_state": ["The learned potential PET-OMat, first guess at the structure, which DFT may not use (19 atoms): 14 s on 4 vCPUs (Intel Xeon).", "r²SCAN single point, 2 runs (19 atoms): 6 s (3×3×3 k-mesh) and 15 s (54 k-points, spin-polarised) on 4 vCPUs (AMD EPYC).", "r²SCAN single point (19 atoms, 160 k-points): 9 s on 16 vCPUs (Intel Xeon).", "r²SCAN relaxation (19 atoms, 54 k-points, 8 steps): 66 s on 16 vCPUs (Intel Xeon).", "r²SCAN single point with band energies (19 atoms, 54 k-points, bands at 47 k-points): 12 s on 16 vCPUs (Intel Xeon).", "r²SCAN single point with band energies, 2 runs (19 atoms, 54 k-points): 12 s (bands at 22 k-points) and 25 s (bands at 26 k-points) on 4 vCPUs.", "r²SCAN+SOC single point with band energies, 2 runs (19 atoms, 3×3×3 k-mesh): 14 s (with a search for the band edges over many further k-points) and 41 s (bands at 9 k-points) on 16 vCPUs (Intel Xeon).", "Together these used 43 vCPU-minutes."]}}